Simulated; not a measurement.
{"formula": "Yb5O4(SeO3)2Cl3", "space_group": "C2/m", "property": "effective masses", "method": {"name": "r²SCAN without spin–orbit coupling or phonons, as the bare bands' conductivity masses, averaged over each edge's carriers at 300 K", "program": "The DFT code and BoltzTraP2 26.3.1"}, "notes": ["A carrier's mass is the harmonic mean over directions.", "The distance to the next band is the least at one k-point, among the states within 0.1 eV of the edge.", "Spin–orbit coupling on its heavy atoms can change the masses markedly.", "The moments are held in their order, which a real crystal may have lost at 300 K. Another order, even of nearly the same energy, can halve or double a heavy mass.", "Values are capped at 50 mₑ. A heavier mass is only rough, and the interpolation's noise can make it far too light.", "The remaining notes are on the crystal's structure and ground state.", "r²SCAN binds trivalent Yb too weakly, by about 0.6 eV for each Yb atom beyond its usual error, and divalent YbCl₂ by 0.4, in our tests against measurement. It also puts Yb's filled 4f levels too high, which narrows the gap of a compound of divalent Yb or closes it.", "Beside the open 4f shell of trivalent Ce, Eu or Yb, the gap in r²SCAN usually opens at the 4f levels, and was 4 to 8 times too narrow in our tests on five oxides.", "With spin–orbit coupling a gap in r²SCAN is usually too narrow, so it needn't be nearer the real one than the gap without.", "r²SCAN can choose the wrong magnetic order, or give one to a crystal that really has none."], "caution": "Some of these results are doubtful; see the notes after them.", "values": {"electron_mass_mₑ": "over 50", "electron_masses_by_direction_mₑ": {"along b": 19, "at 19° from a": "over 50", "at 19° from the normal to the ab plane": "over 50"}, "electron_density_of_states_mass_mₑ": 23, "effective_density_of_conduction_states_at_300_K_per_cm3": 2.7e+21, "distance_to_the_next_conduction_band_of_its_spin_eV": 0.0, "hole_mass_mₑ": 3.9, "hole_masses_by_direction_mₑ": {"along b": 1.4, "along a": 34, "along c": "over 50"}, "hole_density_of_states_mass_mₑ": 6.5, "effective_density_of_valence_states_at_300_K_per_cm3": 4.2e+20, "distance_to_the_next_valence_band_of_its_spin_eV": 0.02}, "structure": {"cell": {"a": 11.876, "b": 5.374, "c": 9.718, "beta": 91.13}, "sites": [["Yb", "2a", 0, 0, 0], ["Yb", "4i", 0.2874, 0, 0.8961], ["Yb", "4i", 0.4042, 0, 0.2328], ["Se", "4i", 0.0945, 0, 0.3184], ["Cl", "2d", 0, 0.5, 0.5], ["Cl", "4i", 0.1633, 0, 0.6524], ["O", "4i", 0.2317, 0, 0.2943], ["O", "8j", 0.0601, 0.2402, 0.2031], ["O", "8j", 0.1436, 0.2546, 0.9408]], "relaxed_in": "r²SCAN", "starting_structure": "a guess, made by putting other elements into another crystal's structure, and relaxing or resizing it with learned potentials"}, "ground_state": {"method": "r²SCAN", "program": "dft", "energy_above_hull_meV_per_atom": 0, "magnetic_order": "antiferromagnetic", "kind_of_order_is_decided_in_this_method": false}, "notes_on_the_results": {"notes": ["Electrons: 18.6 mₑ along b, 730 at 19° from a and 1200 at 19° from the normal to the ab plane, with a harmonic mean of 54. Their density-of-states mass, with all bands and valleys, is 22.8 mₑ. At the edge's own wavevector, the next band of its spin lies 0.01 eV higher. Among the states within 0.1 eV of the edge, that vertical distance falls to zero.", "Holes: 1.37 mₑ along b, 33.7 along a and 3200 along c, with a harmonic mean of 3.95. Their density-of-states mass, with all bands and valleys, is 6.50 mₑ. At the edge's own wavevector, the next band of its spin lies 0.08 eV lower. Among the states within 0.1 eV of the edge, that vertical distance falls to about 0.02 eV.", "The gap of these bands, 0.44 eV, is well under HSE06's, 3.92, so their edges may be other states than the real ones, or have other shapes.", "The magnetic cell is twice as large as the crystal's primitive cell. That folds the bands, so the next band can be the same one, brought from another wavevector.", "The remaining notes are on the crystal's structure and ground state.", "The magnetic order is undecided, since the lowest states are too close to rank with confidence.", "The gap depends on the order: in r²SCAN and on the same k-points, another state, with a net moment of 1.0 μB per formula unit, has a gap that is 0.09 eV narrower.", "The magnetic order is in doubt, since the runs that ranked the orders may have filled the orbitals differently.", "The ground state's band edges weren't searched for again with spin–orbit coupling, so its gap with that may be too wide."], "on_the_method": {"known_error": "We have no test on magnets or on bands as narrow as its electrons' and holes', whose masses depend strongly on the functional, and whose real carriers often hop as small polarons."}}, "run_times": {"this_property": ["r²SCAN single point with band energies, 10 runs (40 atoms, 80 k-points, spin-polarised): from 40 s (bands at 1 k-point) to 5.8 min (bands at 160 k-points) on 16 vCPUs (Intel Xeon), summing to 33 min.", "BoltzTraP2, band interpolation and Boltzmann transport (40 atoms, 30 bands, 424 irreducible k-points): 13 s on 4 vCPUs (AMD EPYC).", "Together these used 8.9 vCPU-hours."]}}